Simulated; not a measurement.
{"formula": "ZnGa3ON3", "space_group": "P1", "property": "point defect", "of": {"defect": "S on N's site", "site": ["N", "1a", 0.1498, 0.326, 0.4403]}, "method": {"name": "r²SCAN supercell at one k-point, searched from several starting structures in PBEsol, relaxed in VASP, given its energies by single points in our DFT code, corrected for its size, and set against HSE06's band edges", "program": "VASP 6.6.1 for the supercells' structures, with our DFT code for their energies, our DFT code for the band edges and the permittivity, and pydefect 0.10.1 for the correction", "known_error": "Twenty donors' levels were 0.15 eV from measured ones on average, but the seven deeper than 0.1 eV were 0.4 off and the worst 1.4; formation energies were 0.5 eV off for Schottky and Frenkel pairs, nearly all in halides, and a like calculation of neutral oxygen vacancies was 0.8 eV off. All those tests but the oxygen vacancies' had VASP's energies for the supercells, and not our DFT code's. The cells weren't relaxed again in our DFT code, which would usually change the energies only slightly."}, "notes": ["The remaining notes are on the crystal's structure and ground state.", "The gap of an oxide of Zn, Cd, In or tetravalent Sn in r²SCAN is often half the real one."], "caution": "Some of these results are doubtful; see the notes after them.", "values": {"host_band_gap_eV": 2.61, "stable_charges": [1, 0], "further_charges_may_be_stable": true, "transition_levels": [{"charges": "+1/0", "above_valence_band_eV": 2.58, "below_conduction_band_eV": 0.03, "kind": "shallow donor"}], "formation_energy_with_fermi_level_at_valence_band_top_eV": {"+1": -0.21, "0": 2.37}, "formation_energy_with_fermi_level_in_mid_gap_eV": 1.09, "growth_for_these_energies": {"chemical_potentials_from_elements_at_0_K_eV": {"S": -1.96, "N": -0.88}, "in_equilibrium_with": ["the phases into which the crystal would decompose, in its place", "elemental Zn", "solid GaN from the Materials Project", "solid ZnGaON from our own calculations", "solid ZnS from the Materials Project", "solid ZnGa₂O₄ from the Materials Project"]}}, "structure": {"cell": {"a": 6.395, "b": 6.395, "c": 10.393, "alpha": 90.03, "beta": 90.05, "gamma": 119.99}, "sites": [["Zn", "1a", 0, 0, 0], ["Zn", "1a", 0.1609, 0.8238, 0.2469], ["Zn", "1a", 0.4902, 0.496, 0.4992], ["Zn", "1a", 0.6615, 0.8387, 0.7503], ["Ga", "1a", 0.1494, 0.3239, 0.7559], ["Ga", "1a", 0.1569, 0.3376, 0.2557], ["Ga", "1a", 0.1579, 0.8303, 0.7543], ["Ga", "1a", 0.4832, 0.9973, 0.0055], ["Ga", "1a", 0.4829, 0.487, 0.0044], ["Ga", "1a", 0.5011, 0.0031, 0.5057], ["Ga", "1a", 0.6481, 0.828, 0.2561], ["Ga", "1a", 0.6577, 0.3231, 0.7541], ["Ga", "1a", 0.6584, 0.3285, 0.2543], ["Ga", "1a", 0.983, 0.4841, 0.5039], ["Ga", "1a", 0.985, 0.0023, 0.5061], ["Ga", "1a", 0.9913, 0.4963, 0.0042], ["O", "1a", 0.1554, 0.8286, 0.4501], ["O", "1a", 0.4846, 0.4846, 0.7016], ["O", "1a", 0.6442, 0.8216, 0.9498], ["O", "1a", 0.9831, 1.0011, 0.1995], ["N", "1a", 0.1498, 0.326, 0.4403], ["N", "1a", 0.1599, 0.338, 0.9402], ["N", "1a", 0.16, 0.8228, 0.9407], ["N", "1a", 0.4841, 0.9993, 0.69], ["N", "1a", 0.4898, 0.4957, 0.1915], ["N", "1a", 0.4992, 0.0016, 0.1899], ["N", "1a", 0.6564, 0.3294, 0.9406], ["N", "1a", 0.6594, 0.3262, 0.4404], ["N", "1a", 0.6602, 0.8367, 0.441], ["N", "1a", 0.9837, 0.4865, 0.19], ["N", "1a", 0.9896, 0.4962, 0.6905], ["N", "1a", 0.9998, 0.9996, 0.6908]], "relaxed_in": "r²SCAN", "starting_structure": "a calculated one from the Open Quantum Materials Database"}, "ground_state": {"method": "r²SCAN", "program": "our DFT code", "energy_above_hull_meV_per_atom": 32, "magnetic_order": "none"}, "notes_on_the_results": {"notes": ["Charges from +1 to −1 were calculated, in a supercell of 96 atoms whose images lie 11.1 Å apart. There, at one mean-value k-point, away from Γ, VASP relaxed ten defect structures with PBEsol, and then, with r²SCAN, the best at each charge that the defect held. A relaxation stops, often at its first step in the second functional, once it is predicted to gain under 4 meV more in the first or 8 meV in the second, and that gain is counted. One that runs out of steps may have up to 50 meV left. The size correction (after Kumagai and Oba) uses a static permittivity of 9.6 to 10.9 by axis. Of three sites it is on the one that is lowest at a charge of +1, by 0.05 and 0.26 eV in PBEsol. Its other charges were started only there, and on another site its levels may differ. Of the twelve sites that N has, only three were calculated.", "Aligned by the mean electrostatic potential, HSE06's valence-band top lies 0.64 eV below r²SCAN's, and its conduction-band bottom 0.30 eV above r²SCAN's, whose gap is 1.67 eV with the supercell's settings. Unless it is said below, a deep level stays put while those edges move, so its depth changes by that edge's shift.", "The formation energies and levels are from single points in our DFT code with r²SCAN, at the same k-point, on the structures that VASP relaxed: the perfect cell's and the defect's at a charge of +1. The elements' energies are our DFT code's too, as the chemical potentials are. The structures, the spins, the orbitals that decide which states count and the band masses are VASP's. So are r²SCAN's own gap and band edges above.", "The level (+1/0) is shallow: no deeper state of its electron was found by a search that began in PBEsol, and a hydrogen-like model with a calculated band mass of 0.19 free-electron masses binds it by roughly 0.026 eV.", "At a charge of +1, it has 1 Zn at 2.24 Å and 3 Ga at 2.25 Å, where N had 3 Ga at 1.92 Å and 1 Zn at 1.98 Å.", "By these energies the crystal can't form from N₂ and O₂ at 1000 K and 1 bar (−1.03 eV for N and −1.10 eV for O), so, of the growths that its competing phases allow, the one that needs the least of those gases is taken, whether or not it is the best. These energies put the crystal 32 meV per atom above its competing phases of other formulas, so it is taken as level with them, which narrows the chemical potentials' range or fixes them.", "At a charge of −1 the extra electrons spread widely from each of the search's usual starting structures that settled in PBEsol, whose conduction band lies too low. So three distorted starting structures were relaxed again at a k-point where that band lies 0.74 eV higher. None gave a settled structure with those electrons localised in the gap. A DX centre isn't ruled out.", "With the Fermi level less than 0.21 eV above the valence-band top its energy is below zero, so it would form until it had pushed the Fermi level back. The supercell's shape and volume were held, and the strain around this S reaches its images, so the formation energies may be too high or too low.", "Only the nearest neighbours are listed, so longer bonds may be left out. HSE06 often makes so wide a gap too narrow, by a few tenths of an eV or, in the widest, by over 2 eV, so levels may lie further from one edge or both than is given, and one just inside the true gap may be missed. The edges' error also passes into the formation energies of charged states, and of those with a shallow or localised carrier."]}, "run_times": {"this_property": ["Our DFT code, r²SCAN single point (32 atoms, 32 k-points): 27 s on 4 vCPUs (Intel Xeon 6975P-C).", "Our DFT code, HSE06 single point (32 atoms, 32 k-points): 8.1 min on 16 vCPUs (AMD EPYC).", "Our DFT code, r²SCAN single point with band energies (32 atoms, 60 k-points, bands at 4 k-points): 56 s on 16 vCPUs (Intel Xeon).", "Our DFT code, r²SCAN DFPT Γ-point phonons, permittivity and Born charges with their ground state (32 atoms, 60 k-points, 120-point k-mesh for the density and further k-points of its own for the field's response): 13 min on 16 vCPUs (AMD EPYC).", "pydefect, finite-size charge corrections, 9 runs: 2 to 3 s each on 4 vCPUs (AMD EPYC), summing to 23 s.", "Our DFT code, r²SCAN single point, 2 runs (96 atoms, 1 k-point): 37 s and 41 s (charged cell) on 4 vCPUs (Intel Xeon).", "Its runs, timed or not, include those on the perfect crystal, and any on an element, but not those behind its hull of competing phases."]}}